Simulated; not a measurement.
{"material": "amorphous As₂₆S₇₄", "family": "infrared chalcogenide glasses", "design": {"base": "S", "second": "As", "second_percent": 26, "third": null, "third_percent": 0, "fourth": null, "fourth_percent": 0}, "nominal_atomic_percent": {"As": 26.0, "S": 74.0}, "method": "One cell of this glass, which learned potentials quenched from the melt and DFT then relaxed. One cell's values scatter about the glass's. The melts were cooled under a load, which was chosen to bring six trial glasses near their measured densities. So fast a quench leaves more disorder than a real glass has, and the composition may really crystallise or unmix. VASP then calculated the cells in r²SCAN+rVV10 at one k-point, without spin. A cell counts as relaxed if no force is over 0.15 eV/Å. A learned potential proposes how the ions follow a strain or a field, and directions in which it slides are pinned. That can leave one cell's modulus a fifth too high. The moduli are Voigt's averages, an upper bound. Neighbours are counted within 0.4 Å of the sum of their covalent radii but not across four-membered rings, and their means are over the atoms. The mean bond length averages each kind of bond's median. The formation energy is from the elements' crystals and molecules, whose runs had their own cutoff and k-meshes, with no correction. The electrons' responses are plain r²SCAN's. The spectrum is of independent electrons on a finer mesh, with the empty bands raised by HSE06's shift. Tauc's line is fitted where α is 100,000 to 400,000 per cm. The index is at 1550 nm, from that spectrum alone. The index leaves out the defects' absorption, below the Tauc gap or under 0.25 eV in r²SCAN. A nearly gapless cell's index can be a fifth from the others'.", "check_against_measurements": {"summary": "Against measurements on chalcogenide films and glasses, this method's mean error, and its root-mean-square error in a change, were: density 3% low and 4% (32 cases, and 1 with no value); Young's modulus 14% low and 20% (32 cases); index 7% high and 11% (18 cases); dielectric constant κ 4% high and 24% (8 cases, and 2 with no value); Tauc gap 22% low and 29% (27 cases). Over amorphous materials of all sorts, they were 1% high and 2% for 50 bond lengths, and 1% high and 13% for 53 coordination numbers. Between like materials the Tauc gap did no better than predicting no change. There were too few cases to judge dielectric constant κ. No formation energy or thermal conductivity was compared.", "properties": {"density": {"bar": "met", "least_change_taken_as_resolved": "10%"}, "Young's modulus": {"bar": "missed, with an error in a change of 20%, against a bar of 13% and 44% for predicting no change", "least_change_taken_as_resolved": "22%"}, "refractive index": {"bar": "missed, with an error in a change of 11%, against a bar of 3.5% and 22% for predicting no change", "least_change_taken_as_resolved": "13%"}, "mean bond length": {"bar": "missed, with an error in a change of 2.7% among films, against a bar of 2% and 22% for predicting no change", "least_change_taken_as_resolved": "4%"}, "mean coordination number": {"bar": "missed, with an error in a change of 13% (15% among films), against a bar of 10% and 69% for predicting no change", "least_change_taken_as_resolved": "17%"}}, "failed": {"Tauc gap, between like materials": "an error in a change of 29%, against a bar of 9% and 24% for predicting no change"}}, "atoms_in_the_cell": {"As": 26, "S": 74}, "density_g_per_cm3": 2.654, "youngs_modulus_gpa": 12.067, "mean_coordination": 2.28, "mean_bond_length_angstrom": 2.217, "formation_energy_ev_per_atom": -0.008, "static_dielectric_constant": 6.912, "refractive_index": 2.289, "tauc_gap_ev": 2.145, "bulk_modulus_gpa": 10.128, "shear_modulus_gpa": 4.636, "electronic_dielectric_constant": 5.255, "hse06_gap_between_levels_at_gamma_ev": 1.589, "failures": [], "structure_from_the_learned_potential": {"cubic_cell_side_angstrom": 13.767, "positions_angstrom": {"As": [[10.584, 4.48, 13.745], [2.184, 11.743, 3.847], [10.993, 13.367, 3.263], [9.73, 7.049, 8.655], [3.96, 1.375, 7.006], [3.223, 4.866, 2.688], [7.861, 11.47, 12.762], [4.895, 6.144, 10.586], [0.044, 8.162, 0.582], [8.303, 3.959, 7.279], [3.818, 0.717, 13.413], [0.482, 3.513, 11.469], [2.249, 3.664, 8.068], [12.306, 2.786, 4.093], [7.863, 5.338, 10.724], [7.135, 0.622, 0.551], [0.135, 9.027, 4.011], [1.45, 1.197, 4.597], [2.175, 13.068, 11.16], [10.924, 1.065, 0.483], [2.953, 6.363, 13.184], [7.084, 13.46, 7.624], [10.933, 11.974, 12.802], [11.907, 9.371, 6.974], [1.746, 11.376, 8.051], [1.618, 8.058, 9.39]], "S": [[0.591, 2.8, 3.168], [9.282, 1.967, 6.638], [11.754, 6.619, 3.323], [6.619, 2.497, 1.787], [1.943, 1.413, 8.095], [1.49, 8.768, 2.174], [8.115, 7.247, 1.482], [6.636, 9.692, 5.263], [12.074, 10.084, 12.288], [5.876, 11.723, 10.091], [8.771, 3.167, 13.144], [1.91, 13.691, 2.761], [4.558, 8.364, 10.93], [7.374, 3.133, 10.239], [13.661, 11.245, 3.945], [6.588, 4.573, 4.584], [4.361, 7.407, 0.834], [6.644, 6.295, 9.101], [9.144, 0.575, 8.12], [5.873, 1.018, 12.529], [12.892, 3.393, 6.227], [7.362, 9.215, 12.399], [10.201, 4.868, 8.139], [12.823, 13.329, 10.626], [11.918, 11.33, 8.134], [6.046, 11.643, 5.048], [11.869, 7.807, 8.631], [8.958, 2.342, 11.249], [2.093, 4.486, 10.223], [9.411, 11.354, 0.636], [8.106, 9.499, 3.837], [9.082, 8.21, 12.241], [4.497, 3.383, 8.041], [0.158, 13.35, 12.354], [7.162, 8.984, 2.075], [4.24, 12.43, 9.177], [3.958, 6.098, 5.665], [3.366, 2.378, 5.031], [13.058, 2.78, 9.674], [9.408, 11.796, 11.15], [9.76, 7.842, 0.451], [11.814, 8.671, 3.14], [11.165, 5.125, 11.633], [12.089, 0.687, 4.922], [9.666, 9.69, 6.813], [13.488, 10.329, 0.01], [6.688, 1.511, 3.58], [12.455, 13.542, 1.546], [11.838, 1.356, 10.487], [13.516, 5.299, 5.83], [2.984, 1.396, 11.395], [1.234, 8.015, 7.155], [3.835, 8.529, 9.028], [7.692, 12.757, 5.55], [12.199, 2.967, 0.389], [9.772, 1.323, 2.432], [5.912, 6.46, 5.272], [7.269, 11.416, 8.596], [13.5, 12.255, 7.273], [13.138, 5.568, 11.775], [1.756, 5.212, 0.988], [1.676, 8.131, 12.745], [9.08, 7.749, 6.584], [11.761, 6.275, 5.365], [3.348, 12.304, 12.931], [8.55, 4.67, 5.096], [0.836, 10.106, 9.755], [2.255, 9.692, 6.548], [5.007, 0.4, 3.26], [2.841, 6.684, 4.034], [5.097, 5.698, 1.653], [6.277, 5.675, 12.301], [5.749, 12.939, 1.739], [2.628, 12.641, 5.825]]}}, "structure_relaxed_by_dft": {"cubic_cell_side_angstrom": 13.931, "positions_angstrom": {"As": [[11.123, 4.636, 0.148], [2.108, 11.923, 4.021], [11.066, 13.531, 3.272], [10.105, 6.971, 8.968], [3.95, 1.615, 7.083], [3.239, 4.971, 2.707], [7.704, 11.441, 13.009], [5.26, 5.827, 10.718], [0.215, 8.59, 0.271], [8.463, 3.867, 7.644], [3.542, 0.791, 13.407], [0.506, 3.774, 11.513], [2.313, 3.947, 8.282], [12.439, 2.829, 3.997], [8.262, 5.274, 11.332], [6.868, 0.527, 0.41], [0.245, 9.203, 3.791], [1.424, 1.368, 4.689], [1.624, 13.353, 11.229], [11.126, 1.095, 0.439], [3.166, 6.526, 13.47], [7.087, 13.608, 7.732], [10.808, 12.049, 12.878], [12.139, 9.431, 7.277], [2.178, 11.338, 7.823], [1.861, 7.919, 9.194]], "S": [[0.605, 2.828, 3.151], [9.423, 1.859, 6.98], [11.888, 6.85, 3.231], [6.463, 2.437, 1.607], [1.93, 1.693, 8.169], [1.544, 9.355, 1.914], [8.249, 7.235, 1.562], [6.857, 9.782, 5.366], [11.952, 10.181, 12.225], [5.298, 11.707, 9.885], [9.108, 3.527, 13.812], [1.882, 13.875, 2.953], [4.7, 8.037, 10.736], [7.933, 3.071, 10.694], [13.793, 11.402, 4.163], [6.625, 4.534, 4.88], [4.517, 7.555, 1.016], [7.211, 6.154, 9.538], [9.157, 0.418, 8.416], [5.615, 0.915, 12.516], [12.917, 3.543, 6.116], [7.263, 9.168, 12.735], [10.458, 4.833, 8.214], [12.445, 0.145, 10.502], [12.681, 11.168, 8.705], [6.312, 11.741, 4.974], [12.297, 7.655, 8.703], [9.066, 2.215, 12.229], [2.341, 4.616, 10.499], [9.35, 11.46, 0.614], [8.368, 9.393, 4.065], [9.005, 8.237, 12.416], [4.551, 3.587, 8.104], [13.531, 13.885, 12.245], [7.393, 8.962, 2.26], [3.841, 12.692, 8.964], [3.903, 6.086, 5.737], [3.348, 2.53, 5.067], [13.352, 3.257, 9.583], [9.17, 11.767, 11.324], [9.813, 7.832, 0.422], [12.06, 8.889, 3.033], [11.478, 5.298, 11.908], [12.222, 0.742, 4.865], [9.9, 9.826, 7.56], [13.756, 10.579, 13.131], [6.688, 1.464, 3.398], [12.475, 13.527, 1.481], [11.846, 2.092, 10.344], [13.536, 5.443, 5.724], [2.758, 1.373, 11.326], [1.328, 8.21, 6.985], [4.123, 7.78, 8.788], [7.82, 12.917, 5.664], [12.544, 2.913, 0.423], [9.897, 1.304, 2.345], [5.884, 6.42, 5.581], [6.897, 11.486, 8.58], [0.059, 12.195, 7.575], [13.433, 5.851, 11.935], [1.775, 5.51, 1.077], [1.963, 8.305, 12.774], [9.255, 7.958, 7.083], [11.807, 6.483, 5.27], [2.767, 12.592, 13.031], [8.553, 4.659, 5.458], [1.804, 10.06, 9.772], [2.654, 9.621, 6.389], [4.945, 0.395, 3.26], [2.92, 6.78, 4.063], [5.163, 5.761, 1.724], [6.432, 5.525, 12.635], [5.391, 13.093, 1.642], [2.733, 12.856, 5.996]]}}, "run_times": ["melt and quench on a learned NEP in LAMMPS, and an anneal on PET-MAD-S 1.6, 6 runs (100 atoms): 1,163 to 1,465 s each on 4 vCPUs (AMD EPYC).", "r²SCAN+rVV10 relaxation in VASP, 6 runs (100 atoms): 311 to 2,102 s each on 16 vCPUs (AMD EPYC, Intel Xeon).", "r²SCAN response to a field in VASP, 4 runs (100 atoms): 1,249 to 3,400 s each on 16 vCPUs (AMD EPYC, Intel Xeon).", "r²SCAN+rVV10 force constants in VASP, with no result: 412 s on 16 vCPUs (AMD EPYC).", "r²SCAN+rVV10 elastic constants in VASP, 6 runs (100 atoms): 688 to 2,410 s each on 16 vCPUs (AMD EPYC, Intel Xeon).", "HSE06 levels in VASP, 4 runs (100 atoms): 73 to 203 s each on 16 vCPUs (AMD EPYC).", "r²SCAN optical spectrum in VASP, 4 runs (100 atoms): 312 to 615 s each on 16 vCPUs (AMD EPYC, Intel Xeon).", "r²SCAN+rVV10 force constants in VASP, 3 runs (100 atoms): 572 to 649 s each on 16 vCPUs (AMD EPYC, Intel Xeon)."]}